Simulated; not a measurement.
{"material": "amorphous Ta₄₁Zr₂₉Hf₂₄Y₆ oxide", "family": "amorphous high-κ oxides", "design": {"base": "Ta", "second": "Zr", "second_percent": 29, "third": "Y", "third_percent": 6, "fourth": "Hf", "fourth_percent": 24, "nitrogen": 0}, "nominal_atomic_percent": {"Hf": 7.56, "O": 68.5, "Ta": 12.91, "Y": 1.89, "Zr": 9.13}, "method": "One cell of this glass, which learned potentials quenched from the melt and DFT then relaxed. One cell's values scatter about the glass's. Springs kept the hot anions from pairing. So fast a quench leaves more disorder than a real glass has, and the composition may really crystallise or unmix. VASP then calculated the cells in r²SCAN+rVV10 at one k-point, without spin. A cell counts as relaxed if no force is over 0.15 eV/Å. A learned potential proposes how the ions follow a strain or a field, and directions in which it slides are pinned. That can leave one cell's modulus a fifth too high. The moduli are Voigt's averages, an upper bound. Neighbours are counted within 1.32 times the cation's usual distance to its three nearest anions, and their means are over the cations. The mean bond length averages each kind of bond's median. The formation energy is from the elements' crystals and molecules, whose runs had their own cutoff and k-meshes, with no correction. The electrons' responses are plain r²SCAN's. The spectrum is of independent electrons on a finer mesh, with the empty bands raised by HSE06's shift. Tauc's line is fitted where α is 30,000 to 200,000 per cm, and no gap is given where it ends well below the cells' lowest transitions. The index is at 633 nm, from ε∞ in a finite field, with that spectrum's dispersion.", "check_against_measurements": {"summary": "Against measurements on dense films and bulk glasses of oxides and oxynitrides, this method's mean error, and its root-mean-square error in a change, were: density 1% low and 5% (45 cases); Young's modulus 18% low and 21% (29 cases); index 1% high and 3% (34 cases); dielectric constant κ 3% low and 37% (76 cases); Tauc gap 13% low and 23% (31 cases, and 1 with no value). Over amorphous materials of all sorts, they were 1% high and 2% for 50 bond lengths, and 1% high and 13% for 53 coordination numbers. No formation energy or thermal conductivity was compared.", "properties": {"density": {"bar": "met", "least_change_taken_as_resolved": "12%"}, "Young's modulus": {"bar": "missed, with an error in a change of 21% (23% among films), against a bar of 11% and 64% for predicting no change", "least_change_taken_as_resolved": "26%"}, "refractive index": {"bar": "missed, with an error in a change of 4.1% among films, against a bar of 3.5% and 19% for predicting no change", "least_change_taken_as_resolved": "7%"}, "dielectric constant κ": {"bar": "missed, with an error in a change of 37% (45% among films), against a bar of 15% and 90% for predicting no change", "least_change_taken_as_resolved": "57%"}, "Tauc gap": {"bar": "missed, with an error in a change of 23%, against a bar of 9% and 39% for predicting no change", "least_change_taken_as_resolved": "26%"}, "mean bond length": {"bar": "missed, with an error in a change of 2.7% among films, against a bar of 2% and 22% for predicting no change", "least_change_taken_as_resolved": "4%"}, "mean coordination number": {"bar": "missed, with an error in a change of 13% (15% among films), against a bar of 10% and 69% for predicting no change", "least_change_taken_as_resolved": "17%"}}}, "atoms_in_the_cell": {"Hf": 7, "O": 70, "Ta": 14, "Y": 2, "Zr": 9}, "density_g_per_cm3": 7.505, "youngs_modulus_gpa": 103.652, "mean_coordination": 6.312, "mean_bond_length_angstrom": 2.084, "formation_energy_ev_per_atom": -3.399, "static_dielectric_constant": 19.252, "refractive_index": 2.128, "tauc_gap_ev": 4.849, "bulk_modulus_gpa": 83.37, "shear_modulus_gpa": 40.089, "electronic_dielectric_constant": 4.365, "hse06_gap_between_levels_at_gamma_ev": 4.785, "failures": [], "structure_from_the_learned_potential": {"cubic_cell_side_angstrom": 11.016, "positions_angstrom": {"Hf": [[5.174, 9.233, 10.202], [4.319, 9.126, 6.214], [4.321, 2.118, 5.171], [3.815, 10.479, 3.005], [7.758, 6.918, 10.705], [0.831, 2.13, 9.986], [2.817, 5.722, 10.305]], "O": [[6.655, 6.027, 1.317], [6.365, 9.071, 5.775], [1.411, 6.248, 0.648], [3.066, 8.927, 4.513], [0.626, 2.519, 7.731], [7.442, 2.563, 10.896], [0.629, 10.669, 6.085], [8.54, 10.369, 8.835], [0.412, 5.361, 7.039], [9.881, 9.736, 0.646], [5.717, 2.667, 8.97], [10.585, 9.628, 3.03], [1.546, 4.131, 10.243], [9.09, 6.143, 7.341], [2.672, 1.952, 9.153], [8.098, 4.419, 4.6], [10.341, 5.288, 9.703], [2.386, 2.142, 5.793], [10.778, 3.128, 0.615], [6.029, 0.223, 9.992], [2.173, 6.303, 4.598], [4.17, 4.746, 0.592], [10.514, 1.754, 4.64], [5.363, 9.15, 3.303], [1.543, 0.319, 3.32], [1.282, 0.932, 0.486], [10.916, 4.881, 2.521], [4.602, 2.199, 0.269], [3.555, 10.475, 9.684], [6.913, 8.249, 9.273], [6.494, 1.992, 5.027], [4.408, 1.448, 2.813], [6.277, 8.262, 0.612], [7.933, 8.581, 2.442], [7.022, 0.22, 2.875], [7.158, 0.227, 6.956], [6.18, 3.579, 1.87], [8.513, 8.482, 6.723], [3.722, 7.786, 10.111], [4.304, 7.111, 6.586], [8.191, 2.991, 7.241], [2.698, 9.67, 7.278], [0.695, 4.067, 4.728], [0.809, 7.335, 2.834], [8.025, 0.301, 0.753], [10.123, 0.89, 2.056], [4.588, 0.002, 4.967], [9.838, 6.669, 4.729], [5.15, 3.551, 6.427], [9.771, 1.623, 9.936], [6.563, 5.507, 6.553], [8.809, 3.125, 2.206], [2.536, 9.181, 2.028], [8.873, 10.589, 4.413], [5.263, 9.424, 8.019], [4.249, 6.873, 2.544], [0.174, 8.476, 8.158], [4.527, 5.241, 9.021], [4.167, 0.996, 7.343], [4.767, 10.43, 1.133], [7.008, 6.564, 3.804], [2.273, 3.342, 2.028], [9.144, 5.747, 0.96], [9.473, 7.674, 9.771], [7.148, 5.324, 9.808], [1.683, 6.693, 8.91], [1.077, 9.174, 10.661], [4.234, 3.722, 3.913], [2.936, 4.616, 6.886], [0.723, 0.078, 8.872]], "Ta": [[4.081, 3.336, 2.066], [9.096, 1.963, 0.727], [10.597, 6.6, 8.361], [7.109, 3.592, 5.947], [7.241, 9.414, 7.71], [10.978, 5.087, 0.468], [1.279, 3.803, 6.525], [10.913, 0.005, 4.458], [0.355, 5.922, 4.031], [4.393, 1.211, 9.201], [2.664, 7.595, 3.251], [6.108, 7.629, 2.473], [8.776, 10.206, 2.323], [4.639, 5.369, 7.17]], "Y": [[7.782, 1.497, 8.803], [0.402, 2.659, 2.873]], "Zr": [[8.098, 6.785, 5.728], [5.868, 4.019, 10.555], [0.809, 10.257, 1.399], [1.907, 0.637, 7.339], [7.738, 4.797, 2.509], [6.025, 0.937, 1.115], [2.181, 8.756, 9.079], [10.255, 9.642, 9.621], [6.879, 10.912, 4.908]]}}, "structure_relaxed_by_dft": {"cubic_cell_side_angstrom": 10.93, "positions_angstrom": {"Hf": [[5.129, 9.236, 10.163], [4.355, 8.726, 6.068], [4.277, 1.899, 5.18], [3.92, 10.164, 2.926], [7.81, 7.072, 10.785], [0.783, 2.547, 9.933], [3.006, 5.923, 10.468]], "O": [[7.0, 5.839, 1.535], [6.431, 8.733, 5.787], [1.674, 6.458, 1.178], [3.309, 8.539, 4.285], [0.295, 3.067, 7.872], [7.307, 2.672, 10.669], [0.72, 10.431, 5.86], [8.598, 10.515, 8.55], [0.802, 5.733, 6.494], [9.746, 9.893, 0.344], [5.463, 2.931, 8.893], [10.403, 9.544, 2.662], [1.709, 4.332, 10.524], [9.273, 5.833, 7.171], [2.39, 1.937, 8.814], [8.069, 4.344, 4.568], [10.452, 5.186, 9.804], [2.212, 2.084, 5.801], [10.683, 3.321, 0.79], [5.892, 0.347, 9.749], [2.201, 5.683, 3.841], [4.162, 4.729, 0.817], [10.125, 1.485, 4.637], [5.674, 9.106, 3.318], [1.242, 0.407, 3.179], [1.139, 1.051, 0.241], [10.732, 5.042, 2.755], [4.165, 2.002, 0.11], [3.472, 10.445, 9.442], [7.097, 8.682, 9.582], [6.37, 1.83, 4.879], [4.149, 1.268, 2.85], [5.812, 7.709, 0.49], [7.839, 8.473, 1.73], [6.972, 0.271, 2.705], [6.98, 0.135, 6.761], [5.849, 3.029, 1.673], [8.497, 8.264, 7.016], [3.598, 7.87, 10.135], [4.257, 6.749, 6.545], [8.119, 2.837, 7.071], [2.782, 9.405, 7.072], [0.404, 3.9, 4.886], [0.812, 7.716, 3.998], [7.887, 0.497, 0.543], [9.823, 1.025, 1.978], [4.53, 10.712, 4.95], [9.496, 6.505, 4.483], [5.097, 3.46, 6.287], [9.696, 1.982, 9.855], [6.587, 5.322, 6.635], [8.576, 3.486, 2.082], [2.407, 9.146, 1.963], [8.685, 10.135, 4.183], [5.253, 9.025, 7.985], [4.264, 6.873, 2.538], [0.263, 8.239, 7.954], [4.569, 5.393, 9.202], [4.135, 1.067, 7.197], [4.829, 10.246, 1.071], [7.039, 6.686, 3.899], [2.069, 3.212, 2.073], [9.475, 6.248, 0.986], [9.451, 7.519, 9.54], [7.164, 5.479, 9.878], [1.699, 6.55, 9.019], [0.996, 9.03, 10.524], [4.097, 3.569, 3.961], [2.954, 4.398, 7.21], [0.745, 10.7, 8.573]], "Ta": [[3.897, 3.208, 2.155], [8.956, 2.226, 0.712], [10.611, 6.424, 8.354], [7.032, 3.436, 5.785], [7.167, 9.391, 7.688], [0.177, 5.232, 0.743], [1.339, 3.687, 6.537], [10.704, 10.731, 4.32], [0.414, 5.917, 4.59], [4.221, 1.375, 9.168], [2.425, 7.382, 2.978], [6.048, 7.442, 2.409], [8.617, 10.174, 2.004], [4.692, 5.12, 7.327]], "Y": [[7.694, 1.557, 8.734], [0.243, 2.628, 3.038]], "Zr": [[7.971, 6.702, 5.849], [5.88, 4.165, 10.62], [0.763, 10.311, 1.193], [1.997, 0.374, 7.193], [8.528, 5.382, 2.82], [5.934, 1.087, 1.008], [2.129, 8.687, 8.947], [10.141, 9.507, 9.311], [6.773, 10.62, 4.707]]}}, "run_times": ["melt and quench on the learned potential PET-MAD-S 1.6 (with VASP's single points, to correct its pressure), 6 runs (98 to 102 atoms): 6,001 to 6,457 s each on 4 vCPUs (AMD EPYC).", "r²SCAN+rVV10 relaxation in VASP, 6 runs (98 to 102 atoms): 452 to 2,292 s each on 16 vCPUs (AMD EPYC).", "r²SCAN response to a field in VASP, 4 runs (98 to 102 atoms): 874 to 2,245 s each on 16 vCPUs (AMD EPYC, Intel Xeon).", "r²SCAN+rVV10 force constants in VASP, 4 runs (98 to 102 atoms): 384 to 741 s each on 16 vCPUs (AMD EPYC, Intel Xeon).", "r²SCAN+rVV10 elastic constants in VASP, 6 runs (98 to 102 atoms): 531 to 1,537 s each on 16 vCPUs (AMD EPYC).", "HSE06 levels in VASP, 4 runs (98 to 102 atoms): 188 to 334 s each on 16 vCPUs (AMD EPYC, Intel Xeon).", "r²SCAN optical spectrum in VASP, 4 runs (98 to 102 atoms): 578 to 980 s each on 16 vCPUs (AMD EPYC, Intel Xeon)."]}